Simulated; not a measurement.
{"formula": "Rb2Te", "space_group": "Fm-3m", "property": "dielectric response", "method": {"name": "r²SCAN perturbation theory for the field, and r²SCAN+rVV10 finite displacements for the vibrations, at 0 K", "program": "dft", "known_error": "In our tests against measurements, in r²SCAN, electronic permittivities of main-group and closed-shell compounds were typically 4% too high (65 crystals), and static ones under 20 were 4% off (85, mostly measured at room temperature)."}, "notes": ["The indices and the reflectance, at normal incidence, hold well below the gap and above the vibrations, and the polarisability is by Clausius and Mossotti's relation.", "The listed frequencies are harmonic, at Γ and transverse, with each degenerate set given once. Stability away from Γ wasn't calculated.", "The values leave out spin–orbit coupling.", "The remaining notes are on the crystal's structure and ground state.", "A real form can lie above another if it is made at high pressure or temperature. DFT can also misrank two forms, as r²SCAN puts rutile above anatase, and hcp Co above bcc.", "The gap in r²SCAN+rVV10 is typically 20 to 30% too narrow, by our tests.", "With spin–orbit coupling a gap in r²SCAN+rVV10 is usually too narrow, so it needn't be nearer the real one than the gap without."], "caution": "The crystal's structure or ground state is in some doubt; see the notes after the results.", "values": {"static_permittivity": 5.33, "electronic_permittivity": 3.21, "ionic_permittivity": 2.11, "refractive_index": 1.79, "principal_refractive_indices": [1.793, 1.793, 1.793], "birefringence": 0.0, "reflectance_below_the_gap": 0.081, "electronic_polarisability_Å3_per_formula_unit": 15.4, "static_permittivity_tensor": [[5.33, 0, 0], [0, 5.33, 0], [0, 0, 5.33]], "electronic_permittivity_tensor": [[3.21, 0, 0], [0, 3.21, 0], [0, 0, 3.21]], "born_charges_e": [{"site": "Rb", "mean": 0.96}, {"site": "Te", "mean": -1.92}], "infrared_active_frequencies_cm-1": [88], "permittivity_that_each_adds": [2.11], "other_optical_frequencies_cm-1": [74], "highest_polar_longitudinal_frequency_cm-1": 113}, "structure": {"cell": {"a": 8.476}, "sites": [["Rb", "8c", 0.25, 0.25, 0.25], ["Te", "4a", 0, 0, 0]], "relaxed_in": "r²SCAN+rVV10", "starting_structure": "a calculated one from the Materials Project"}, "ground_state": {"method": "r²SCAN+rVV10", "program": "dft", "energy_above_hull_meV_per_atom": 8, "magnetic_order": "none"}, "notes_on_the_results": {"notes": ["The ions' part of the static permittivity comes from the vibration at 88 cm⁻¹, whose kinetic energy is 57% Te and 43% Rb.", "The lowest optical vibration's kinetic energy is 100% Rb, and the highest one's 57% Te and 43% Rb.", "The structure's symmetry forbids piezoelectricity.", "The remaining notes are on the crystal's structure and ground state.", "The crystal lies 8 meV per atom above another structure of this formula, one from the Materials Project in space group Pnma."]}, "run_times": {"this_property": ["r²SCAN+rVV10 finite-difference Γ-point phonons with their ground state (3 atoms, 5×5×5 k-mesh): 16 s on 4 vCPUs (AMD EPYC).", "r²SCAN DFPT permittivity and Born charges with their ground state (3 atoms, 5×5×5 k-mesh, further k-points of its own for the field's response): 11 s on 4 vCPUs (AMD EPYC).", "Together these used 1.8 vCPU-minutes."]}}